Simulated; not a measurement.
{"fragment": "Nb(cyclo[CCHCHCHCH])Cp", "formula": "NbC10H9", "abbreviations": {"Cp": "cyclopentadienyl, C5H5"}, "face": "NbSi₂(10-12)", "about": "Part of a network of reactions for the thermal atomic layer deposition of NbSi2 on itself. The slab was cut from the crystal at rev-vdW-DF2's lattice (a = 4.810, c = 6.607 Å), and is 7.6 Å thick, with its lowest 52% of atoms held and Si outermost. In rev-vdW-DF2 it had the lowest surface energy, by only 1 to 3%, of 24 endings of 6 low-index faces that aren't polar, each in its smallest cell, at chemical potentials midway between those of the film's equilibria with its two neighbouring solids. In rev-vdW-DF2's tests of this slab with Cl, CO and an adatom, a finer k-mesh than the energies' moved an energy of adsorption by up to 0.006 eV (0.5%), a wider cell (where the site was the same) by 0.01 eV (1.0%), and more held layers by 0.03 eV (2.5%), where the percentages are of those energies' mean size.", "method": "Plane-wave PAW DFT. rev-vdW-DF2 made the structures and vibrations, from starts that learned potentials proposed, and r²SCAN+rVV10, optB88-vdW and RPBE are single points on those structures. optB88-vdW is close kin to rev-vdW-DF2, so their agreement shows little, and RPBE has no dispersion, so it binds large fragments too weakly. A star marks what is adsorbed. Each fragment is alone in its cell on a clean face, where a film that grows is crowded and rough. Energies are electronic, with no zero-point energy unless they say so. The slab is Nb36Si80, with its lowest 60 atoms held, in a cell of 2.05 nm² by 25 Å, with a dipole correction. Its k-mesh is 2×2 shifted for structures and 2×2 shifted for energies, which are extrapolated from a Gaussian smearing of 0.2 eV. Each energy had a search for lower electronic states. rev-vdW-DF2's also tested for a magnet, and the other methods have spin only where it found one. Free molecules and solids were relaxed in rev-vdW-DF2 too, in cells and meshes of their own, and each method has one cutoff for them and the slab. Atoms count as bonded within 1.22 times the sum of their covalent radii plus 0.1 Å, and hollows of different stacking aren't told apart. Wavenumbers are with the slab held still, so by the reduced mass the stretch of a bond to one of its atoms is too low, by up to about half where that atom is much the lighter.", "search": "The learned potential PET-MAD relaxed 112 starts, which were made by docking it at random sites. It then tried 96 changes to the lowest. Another learned potential relaxed 144 more starts. DFT relaxed 5 of the proposed structures. Its state came from none of those searches' starts, but from a second search or a saddle's descent.", "known_errors": ["Against 9 binding energies of H, O and small molecules on Ru, Rh and Ir, derived from measurements, the mean absolute error was 0.33 eV (29% of the mean size) in rev-vdW-DF2, 0.49 (43%) in r²SCAN+rVV10, 0.33 (29%) in optB88-vdW and 0.29 (25%) in RPBE. In rev-vdW-DF2, all of them were too strong. RPBE's error is mostly that of NH₃ and two alkanes, which it binds too weakly or not at all. In rev-vdW-DF2, 7 differences between them of over 0.2 eV (0.61 on average) were 25% off, and 100% had the right sign. So rev-vdW-DF2 missed our pass mark (0.2 eV and 25%, with differences under 50% off and 85% right in sign). Trends between faces are barely tested. No measured case had a halogen, a precursor or a large ligand, or was on Mo or a compound.", "In all 26 whole reactions that were checked against tabulated enthalpies (of metal halides, carbonyls and RuO₄), all four methods put the way from the gaseous precursor to the film too far uphill, by a mean 1.6 to 1.9 eV a molecule (47% to 57% of the mean size). Their spread doesn't show this error, and how it's shared among the steps is unknown.", "A random 75 early fragments were searched again, about three times as hard and from another seed. In rev-vdW-DF2 that found a state over 0.1 eV lower (3% of a mean formation energy) in 6 of them, by at most 0.8 eV. The larger ones among them had had about 50 to 65 starts on PET-MAD, where later ones have 112."], "first_starts_that_became_something_else_on_PET-MAD": {"Nb([CH]1[CH][CH][C]([CH]2[CH][CH][CH][CH]2)[CH]1)*": 6, "NbH(cyclo[CCHCHCHCH])2*": 1, "Nb(cyclo[CCHCHCHCH])2* + H*": 1, "Nb([CH]1[CH][CH][C]([C]2[CH][CH][CH][CH]2)[CH]1)* + H*": 1}, "formation_energy_eV": {"reaction": "Nb(solid) + 10 CH4(g) → Nb(cyclo[CCHCHCHCH])(Cp)* + 15.5 H2(g)", "rev-vdW-DF2": 8.95, "r²SCAN+rVV10": 10.08, "optB88-vdW": 8.98, "RPBE": 11.7, "range": "2.75 eV, 28% of their mean size (1.13 eV without RPBE)", "signs": "agree"}, "in_rev-vdW-DF2": {"bonded": "Nb to 2 Nb and 4 Si; C to 1 Nb and 1 Si; C to 1 Si; C to 1 Nb", "bonds_to_the_slab_Å": {"Nb1–Si(s)": [2.54, 2.68, 2.69, 2.94], "Nb1–Nb(s)": [3.07, 3.4], "C12–Si(s)": [2.32], "C12–Nb(s)": [2.42], "C13–Si(s)": [1.94], "C19–Nb(s)": [2.6]}, "own_bonds_Å": {"Nb1–C2": 2.41, "Nb1–C4": 2.45, "C2–C4": 1.42, "Nb1–C6": 2.45, "C4–C6": 1.42, "Nb1–C8": 2.45, "C6–C8": 1.42, "Nb1–C10": 2.41, "C2–C10": 1.43, "C8–C10": 1.42, "Nb1–C12": 2.24, "C12–C13": 1.52, "C13–C15": 1.46, "C15–C17": 1.37, "C12–C19": 1.43, "C17–C19": 1.44}, "bader_charge_e": -0.29, "bader_charges_e": {"Nb1": 1.25, "C2": -0.14, "C4": -0.1, "C6": -0.14, "C8": -0.13, "C10": -0.16, "C12": -0.55, "C13": -0.57, "C15": -0.05, "C17": -0.04, "C19": -0.16}, "work_function_eV": {"clean": 4.98, "with_it": 4.29}, "d_band_centre_of_the_bonded_atoms_when_clean_eV": 0.64, "largest_move_of_a_slab_atom_Å": 0.37, "wavenumbers_cm-1": "50 64 73 95 119 131 154 168 223 236 269 316 325 330 381 582 588 597 629 730 763 788 791 797 808 810 818 826 831 885 900 912 931 992 995 998 1029 1045 1051 1082 1106 1127 1210 1243 1293 1346 1350 1350 1411 1414 1479 3027 3068 3106 3123 3125 3131 3140 3143 3155", "poses_and_their_eV_above_it_on_the_structures_mesh": [["Nb to 2 Nb and 4 Si; C to 1 Nb and 1 Si; C to 1 Si; C to 1 Nb", 0.0], ["Nb to 1 Nb and 2 Si; C to 1 Nb and 1 Si", 0.16], ["Nb to 1 Nb and 2 Si; C to 1 Nb and 1 Si", 0.29], ["Nb to 2 Nb and 3 Si; C to 1 Nb (×3); C to 1 Si", 0.47], ["Nb to 3 Nb and 3 Si; C to 1 Nb and 1 Si; C to 1 Si (×2)", 0.87]], "structure_Å": "Nb1 0.00 0.00 1.12; C2 -0.74 1.05 3.17; H3 -1.73 1.48 3.26; C4 -0.35 -0.27 3.53; H5 -1.01 -1.04 3.92; C6 1.04 -0.41 3.30; H7 1.64 -1.31 3.47; C8 1.54 0.84 2.84; H9 2.58 1.09 2.65; C10 0.44 1.74 2.73; H11 0.50 2.79 2.45; C12 -1.47 -1.67 1.43; C13 -1.02 -3.06 1.82; H14 0.03 -3.25 2.08; C15 -2.09 -3.64 2.62; H16 -2.06 -4.64 3.06; C17 -3.15 -2.78 2.65; H18 -4.11 -2.96 3.13; C19 -2.81 -1.58 1.92; H20 -3.39 -0.66 1.96; Si(s) -0.22 -0.23 -1.54; Nb(s) 0.55 2.36 -0.76; Nb(s) -2.63 -1.22 -0.65; Si(s) 1.59 -1.80 -0.56; Si(s) 2.33 0.58 -0.08; Si(s) -1.87 1.30 0.01; Si(s) -1.19 -3.41 -0.08"}, "notes_on_the_results": {"doubts": ["It has a ring that lies on the slab, and holds its Nb by only one carbon, so it's well on the way to splitting."]}, "run_times": ["a search for a fragment's poses with the learned potential PET-MAD (136 atoms): 1,841 s on 16 vCPUs (Intel Xeon).", "relaxations with a learned potential, and not DFT (136 atoms): 28 s on one shared H100.", "rev-vdW-DF2 relaxation of a slab, 6 runs (116 to 136 atoms): 73 to 1,487 s each on 16 vCPUs (AMD EPYC, AMD EPYC 9755, Intel Xeon).", "rev-vdW-DF2 single point on a slab, with a search for lower electronic states, 3 runs (116 to 136 atoms): 48 to 573 s each on 16 vCPUs (AMD EPYC, AMD EPYC 9755).", "r²SCAN+rVV10 single point on a slab, with a search for lower electronic states, 2 runs (116 to 136 atoms): 156 to 400 s each on 16 vCPUs (AMD EPYC, Intel Xeon Platinum 8259CL).", "optB88-vdW single point on a slab, with a search for lower electronic states, 2 runs (116 to 136 atoms): 54 to 129 s each on 16 vCPUs (AMD EPYC, AMD EPYC 9755).", "RPBE single point on a slab, with a search for lower electronic states, 2 runs (116 to 136 atoms): 42 to 77 s each on 16 vCPUs (AMD EPYC, AMD EPYC 9755).", "rev-vdW-DF2 force constants of an adsorbate by finite differences in the DFT code, 4 runs (136 atoms): 1,745 to 2,028 s each on 16 vCPUs (AMD EPYC 9755)."]}